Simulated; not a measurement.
{"formula": "Na3Ni2GaO6", "space_group": "C2/m", "property": "magnetic ground state among collinear orders", "method": {"name": "r²SCAN+U (U = 2.4 eV on Ni)", "program": "dft", "known_error": "On oxides and halides with a U in our tests, it told rightly whether a magnet has a net moment or is an antiferromagnet in 158 of 184, missed measured ordered moments by 0.3 μB on average, and gave an order to 10 of 11 that really have none. Its competing phases and elements may have used any of our builds. Put on one zero, their energies agreed within 0.13 meV per atom in nine of ten, but about one magnetic run in fifty ended in another state."}, "notes": ["The moments are spins alone, and a site's is that within a sphere whose radius is about 0.4 of its atom's shortest bond.", "A label such as O1 counts that element's sites, in the structure's order.", "In our tests on oxides, the gap in r²SCAN with a U missed measured ones by 0.5 eV on average, and was about as often too wide as too narrow."], "caution": "Some of these results are doubtful; see the notes after them.", "values": {"magnetic_order": "antiferromagnetic", "kind_of_order_is_decided_in_this_method": true, "net_moment_μB_per_formula_unit": 0.0, "site_moments_μB": {"Ni": [1.01, -1.01], "O1": [0.08, -0.08], "O2": [0.13, -0.13]}, "list_of_orders": [{"order": "the ground state's order (spins opposed in none of the Ni–Ni pairs at 2.88 Å, all at 3.01 Å, none at 5.49 Å and all at 5.59 Å)", "energy_meV_per_magnetic_atom": -4.0}, {"order": "spins opposed in none of the Ni–Ni pairs at 2.88 Å, all at 3.01 Å, all at 5.49 Å and none at 5.59 Å", "energy_meV_per_magnetic_atom": -3.9}, {"order": "spins opposed in none of the Ni–Ni pairs at 2.88 Å, half at 3.01 Å, half at 5.49 Å and none at 5.59 Å", "energy_meV_per_magnetic_atom": -1.1}, {"order": "spins opposed in all of the Ni–Ni pairs at 2.88 Å, all at 3.01 Å, none at 5.49 Å and all at 5.59 Å", "energy_meV_per_magnetic_atom": -1.0}, {"order": "parallel spins", "energy_meV_per_magnetic_atom": 0}]}, "structure": {"cell": {"a": 5.297, "b": 8.601, "c": 5.595, "beta": 110.2}, "sites": [["Na", "2a", 0, 0, 0], ["Na", "4g", 0, 0.3313, 0], ["Ni", "4h", 0, 0.1673, 0.5], ["Ga", "2d", 0, 0.5, 0.5], ["O", "4i", 0.2195, 0, 0.6922], ["O", "8j", 0.2166, 0.3299, 0.7006]], "relaxed_in": "r²SCAN+U (U = 2.4 eV on Ni)", "starting_structure": "a calculated one from the Alexandria database"}, "ground_state": {"method": "r²SCAN+U", "program": "dft", "energy_above_hull_meV_per_atom": 9}, "notes_on_the_results": {"notes": ["By their coarse meshes of k-points, the list's energies can be several meV off.", "Spins are parallel out to 2.88 Å, and opposed in all of the Ni–Ni pairs at 3.01 Å.", "This is the lowest state found from 13 collinear starts. The list's distances and energies, per Ni, are from rougher runs with fewer k-points, on the structure relaxed from parallel spins. With the full k-points, and relaxed only where that promised a gain, this state lies 4.0 meV per Ni below parallel spins. Relaxing this order promised next to no gain, so its structure is the one to which the parallel start relaxed. The list leaves out further states, from −1.0 up.", "The electrons with a U may settle in several states, and this is the lowest that a search found in this cell."]}}